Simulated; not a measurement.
{"formula": "Hg2Sb3I", "space_group": "C2/c", "property": "electric field gradients and quadrupole couplings", "method": {"name": "r²SCAN+rVV10", "program": "dft", "known_error": "These runs use's own PAW data, which differ from the ground state's."}, "notes": ["The gradients are for atoms at rest. Vzz is the tensor's principal value of largest size. A coupling is the size of eQVzz/h, for the isotope's tabulated quadrupole moment Q (Stone, IAEA, INDC(NDS)-0833, 2021). A site's number counts its element's sites in the structure's order.", "Spin–orbit coupling is left out, which can move the gradients at and beside Hg, Sb and I. In our tests it moved some heavy elements' by next to nothing, and Bi's in Bi₂Se₃ by over half.", "We haven't compared a gradient at Hg with measurement, so the known error doesn't cover it.", "The remaining notes are on the crystal's structure and ground state.", "Without spin–orbit coupling, a narrow gap in r²SCAN+rVV10 of a compound of Sb, Te, Hg or Tl can be too wide as well as too narrow."], "caution": "Some of these results are doubtful; see the notes after them.", "values": {"sites": {"Hg": {"Vzz_1e21_V_per_m2": -52.5, "asymmetry": 0.17, "Vzz_axis": "towards a neighbouring Sb", "isotope": "201Hg", "quadrupole_coupling_size_MHz": 492, "highest_NQR_line_MHz": 247}, "Sb1": {"Vzz_1e21_V_per_m2": 14.3, "asymmetry": 1.0, "isotope": "121Sb", "quadrupole_coupling_size_MHz": 188, "highest_NQR_line_MHz": 49.8}, "Sb2": {"Vzz_1e21_V_per_m2": -17.4, "asymmetry": 0.74, "isotope": "121Sb", "quadrupole_coupling_size_MHz": 228, "highest_NQR_line_MHz": 63.1}, "I": {"Vzz_1e21_V_per_m2": -10.4, "asymmetry": 0.24, "isotope": "127I", "quadrupole_coupling_size_MHz": 173, "highest_NQR_line_MHz": 51.3}}}, "structure": {"cell": {"a": 8.589, "b": 10.295, "c": 8.973, "beta": 100.46}, "sites": [["Hg", "8f", 0.2243, 0.1316, 0.1523], ["Sb", "4e", 0, 0.2837, 0.25], ["Sb", "8f", 0.1473, 0.4402, 0.4949], ["I", "4e", 0, 0.8506, 0.25]], "relaxed_in": "r²SCAN+rVV10", "starting_structure": "a calculated one, made by putting other elements into a structure from the Materials Project or the Crystallography Open Database and relaxing it with the learned potential PET-OMat"}, "ground_state": {"method": "r²SCAN+rVV10", "program": "dft", "energy_above_hull_meV_per_atom": 0, "magnetic_order": "none"}, "notes_on_the_results": {"notes": ["Where the asymmetry is near 1, Vzz's sign and axis say little."]}, "run_times": {"this_property": ["r²SCAN+rVV10 single point with electric field gradients (12 atoms, 120 k-points): 57 s on 4 vCPUs (Intel Xeon)."]}}